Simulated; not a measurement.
{"formula": "Na3PrPm2S6", "space_group": "C2/m", "property": "refractive index and optical absorption", "method": {"name": "r²SCAN by independent particles, moved to HSE06's gap, without excitons, local fields, phonons or spin–orbit coupling", "program": "our DFT code", "known_error": "We have no test with 4f electrons held in the core, and in our tests on 54 other crystals with direct gaps over 1.2 eV, it missed the refractive index measured below the gap by 3% on average."}, "notes": ["The 4f electrons of Pr and Pm are held in the core, so every transition from or to them is missing, and the real crystal can absorb light below these onsets.", "The onsets share the error of HSE06's gap. In our tests on six semiconductors with 4f electrons in the core, HSE06's gap was narrower than the measured one, mostly an edge of absorption, by 0.35 eV on average and by up to 0.6.", "Coordinates of k are in the reciprocal axes of the conventional cell.", "The remaining notes are on the crystal's structure and ground state.", "Pr and Pm are calculated as trivalent, with their 4f electrons held in the core, so those moments and levels are left out. Their PAW files are pslibrary's, regenerated with an added f projector that was set by agreement with VASP.", "The gap in r²SCAN is usually too narrow, but the 4f levels that are left out, above all Pr's and Tb's, can really lie inside a wide gap, and make the real one narrower still."], "structure": {"cell": {"a": 7.126, "b": 12.343, "c": 7.058, "beta": 109.67}, "sites": [["Na", "2a", 0, 0, 0], ["Na", "4g", 0, 0.3332, 0], ["Pr", "2d", 0, 0.5, 0.5], ["Pm", "4h", 0, 0.1667, 0.5], ["S", "4i", 0.2413, 0, 0.7354], ["S", "8j", 0.2469, 0.3314, 0.7348]], "relaxed_in": "r²SCAN", "starting_structure": "a calculated one from the Alexandria database"}, "values": {"refractive_index_at_long_wavelengths": 2.24, "electronic_permittivity": 5.01, "refractive_index_at_589_nm": 2.36, "refractive_index_at_589_nm_by_polarisation": {"perpendicular to the ab plane": 2.25, "along a": 2.41, "along b": 2.41}, "birefringence_at_long_wavelengths": 0.123, "birefringence_at_589_nm": 0.152, "abbe_number": 13, "onset_of_direct_absorption_at_1_per_μm_eV": 3.69, "onset_above_band_gap_eV": 0.61, "onset_of_direct_absorption_at_10_per_μm_eV": 3.75, "direct_absorption_at_589_nm_per_μm": 0, "efficiency_of_an_ideal_solar_cell_0.5_μm_thick_by_direct_absorption_percent": 0.5}, "ground_state": {"method": "r²SCAN", "program": "our DFT code", "energy_above_hull_meV_per_atom": 1, "magnetic_order_without_4f_moments": "none"}, "notes_on_the_results": {"notes": ["Every transition is moved up by 0.57 eV, which makes the least direct gap 3.37 eV, as in HSE06. The band gap in HSE06 is 3.07 eV, and without phonons nothing is absorbed between the two.", "The transition across r²SCAN's least direct gap, at the zone-boundary point k = (0.5, 0.5, −0.5), is forbidden or nearly so: its Kane energy 2|p|²/m is under 0.01 eV. The first transition at that point whose mean Kane energy is 1 eV or more lies 0.36 eV higher.", "Direct absorption that is under 1 per μm, but can still matter in a thick piece, begins at the least direct gap of 3.37 eV.", "The polarisations' onsets lie close together: their spread, from where one reaches 1 per μm to where all do, is 0.02 eV.", "Up to 10 eV, the mean ε₂, smoothed by 0.1 eV, has peaks of 8.0 at 4.4 eV and 10 at 7.0 eV.", "Sunlight (AM1.5G) offers 1.5 mA/cm² above the band gap of 3.07 eV, of which a film 500 nm thick on a mirror, with no reflection at its front, absorbs 0.2 by direct transitions. With only the radiative loss of a perfect absorber with that gap, a film's efficiency would be 0.5%. With so indirect a gap a real film also absorbs with a phonon's help, as silicon does, and could be far more efficient."]}, "run_times": {"this_property": ["Our DFT code, HSE06 single point with band energies (12 atoms, 36 k-points, bands at 4 k-points): 1.9 min on 16 vCPUs (Intel Xeon).", "Our DFT code, r²SCAN single point with independent-particle optics (12 atoms, 4×4×4 k-mesh, 117 bands, k·p interpolation between the k-points): 99 s on 4 vCPUs (Intel Xeon).", "Our DFT code, r²SCAN single point with independent-particle optics (12 atoms, 4×4×4 k-mesh, 1 k-point for the optics, 40 empty bands): 29 s on 4 vCPUs (Intel Xeon).", "Together these used 39 vCPU-minutes."]}}